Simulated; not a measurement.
{"formula": "Ga2GeS4", "space_group": "Cccm", "property": "electric field gradients and quadrupole couplings", "method": {"name": "r²SCAN", "program": "dft", "known_error": "In our tests on 74 crystals, 83 quadrupole couplings of various elements lay typically 10% from the measured ones, and within 25% four times in five, though small ones can be far off."}, "notes": ["The gradients are for atoms at rest. Vzz is the tensor's principal value of largest size. A coupling is the size of eQVzz/h, for the isotope's tabulated quadrupole moment Q (Stone, IAEA, INDC(NDS)-0833, 2021). A site's number counts its element's sites in the structure's order.", "The remaining notes are on the crystal's structure and ground state.", "The gap in r²SCAN is typically 20 to 30% too narrow, by our tests."], "caution": "Some of these results are doubtful; see the notes after them.", "values": {"sites": {"Ge": {"Vzz_1e21_V_per_m2": -2.0, "asymmetry": 0.74, "isotope": "73Ge", "quadrupole_coupling_size_MHz": 9.48, "highest_NQR_line_MHz": 1.51}, "Ga": {"Vzz_1e21_V_per_m2": -3.72, "asymmetry": 0.59, "Vzz_axis": "at 21° to its shortest bond (to S)", "isotope": "69Ga", "quadrupole_coupling_size_MHz": 15.4, "highest_NQR_line_MHz": 8.12}, "S1": {"Vzz_1e21_V_per_m2": 5.29, "asymmetry": 0.96, "isotope": "33S", "quadrupole_coupling_size_MHz": 8.88, "highest_NQR_line_MHz": 5.08}, "S2": {"Vzz_1e21_V_per_m2": 6.04, "asymmetry": 0.59, "isotope": "33S", "quadrupole_coupling_size_MHz": 10.1, "highest_NQR_line_MHz": 5.36}}}, "structure": {"cell": {"a": 6.009, "b": 9.912, "c": 9.918}, "sites": [["Ge", "4a", 0, 0, 0.25], ["Ga", "8l", 0.002, 0.2682, 0], ["S", "8k", 0.25, 0.25, 0.1741], ["S", "8l", 0.2237, 0.9224, 0]], "relaxed_in": "r²SCAN", "starting_structure": "a guess, made by putting other elements into a known structure and scaling its cell"}, "ground_state": {"method": "r²SCAN", "program": "dft", "energy_above_hull_meV_per_atom": 135, "magnetic_order": "none"}, "notes_on_the_results": {"notes": ["By Löwdin's projections, Ga's p orbital along the axis of Vzz holds 0.57 electrons, and the two across it 0.55 each on average. These counts move charge from anions to cations, so they compare only between sites with like neighbours, and to about 0.03 electron. In our tests an imbalance of under 0.2 electron followed the gradient poorly.", "Where the asymmetry is near 1, Vzz's sign and axis say little.", "The remaining notes are on the crystal's structure and ground state.", "The crystal's relaxation moved far from the starting structure."]}, "run_times": {"this_property": ["r²SCAN single point with electric field gradients (14 atoms, 144 k-points): 24 s on 4 vCPUs (AMD EPYC).", "r²SCAN single point (14 atoms, 144 k-points): 20 s on 4 vCPUs (AMD EPYC).", "Together these used 2.9 vCPU-minutes."]}}